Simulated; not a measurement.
{"formula": "Y2Ni3RhGa4", "space_group": "P-4m2", "property": "surface energy and work function", "of": {"face": "(0 0 1)", "terminations": ["Y, with Ni at 1.16 Å beneath it as cut", "Ga, with NiRh at 1.33 Å beneath it as cut"]}, "method": {"name": "r²SCAN on a slab", "program": "dft", "known_error": "In our r²SCAN tests, work functions were 0.2 eV too low on average and up to 0.7 (37 faces of 16 crystals), and five elements' mean surface energies within 21% of measurement; compounds' are untested."}, "notes": ["The slab has no spin, so any moment that Ni would take up at the face is left out.", "The surface stress is rough: in our test on one face of a metal, it went from 0.8 to 1.9 N/m with the mesh and the thickness.", "The cut breaks 24.2 Y–Ga (3.10 Å), 12.1 Y–Ni (3.22 Å), 12.1 Y–Rh (3.22 Å) and 6.0 Ni–Ga (2.33 Å) bonds per nm², for the two new faces together.", "The slab's two sides differ, so its energy and stress are their means, and any pair of numbers is in the order of the terminations.", "The slab is bare and stoichiometric. A learned potential (PET-OMat) chose its cut and starting positions, from which r²SCAN relaxed it, with its middle held. A reconstruction may have been missed, and no other thickness was tried."], "values": {"mean_surface_energy_J_per_m2": 1.66, "work_function_eV": [2.69, 4.52], "mean_tensile_surface_stress_averaged_over_directions_N_per_m": 1.6, "outer_atoms_move_out_from_slab_middle_A": [{"Y": -0.23}, {"Ga": -0.05}]}, "structure": {"cell": {"a": 4.068, "c": 9.869}, "sites": [["Y", "2g", 0, 0.5, 0.2527], ["Ni", "1a", 0, 0, 0], ["Ni", "2g", 0, 0.5, 0.6292], ["Rh", "1b", 0.5, 0.5, 0], ["Ga", "1c", 0.5, 0.5, 0.5], ["Ga", "1d", 0, 0, 0.5], ["Ga", "2g", 0, 0.5, 0.8654]], "relaxed_in": "r²SCAN", "starting_structure": "a calculated one from the Alexandria database", "slab": {"atoms": 20, "thickness_A": 19.7, "surface_cell": {"a": 4.07, "b": 4.07, "gamma": 90.0}}}, "ground_state": {"method": "r²SCAN", "program": "dft", "energy_above_hull_meV_per_atom": 14, "magnetic_order": "none"}, "notes_on_the_results": {"notes": ["Another cut of this face gives 1.75 J/m², as the mean of its two sides."]}, "run_times": {"this_property": ["The learned potential PET-OMat, first guess at the structure, which DFT may not use (10 atoms): 8 s on 4 vCPUs (AMD EPYC).", "The learned potential PET-OMat, screening and relaxations of candidate slabs, 3 runs (at most 112 atoms): from 25 s (1 face) to 3.7 min (13 faces) on 16 vCPUs (Intel Xeon), summing to 4.6 min.", "r²SCAN relaxation in a fixed cell, 4 runs (cell with vacuum): from 21 s (20 atoms, 81 k-points, 4 steps) to 7.5 min (50 atoms, 28 k-points, 6 steps) on 16 vCPUs, summing to 9.3 min.", "r²SCAN single point, 7 runs: from 40 s (10 atoms, 1,350 k-points) to 2.7 min (20 atoms, 196 k-points, cell with vacuum) on 16 vCPUs, summing to 9.6 min.", "Together these used 6.3 vCPU-hours.", "These runs were for 4 cuts of its faces together."]}}